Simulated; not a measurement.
{"formula": "Sc2Bi", "space_group": "P4/nmm", "property": "plasma frequency and Fermi velocity", "method": {"name": "r²SCAN", "program": "The DFT code and BoltzTraP2 26.3.1", "known_error": "In our tests on 28 metals, its plasma frequencies missed the measured ones by 13% in the median and were mostly too high, most of all in the magnets Fe and FeSn, at 1.7 and 2.6 times the measured."}, "notes": ["BoltzTraP2 interpolated the bands from 147 irreducible k-points. The sums over the Fermi surface are at 300 K, without spin–orbit coupling. The plasma frequency is Drude's, unscreened. All electrons are taken to have one mean free path λ, which isn't calculated. Correlations that make electrons heavier are left out.", "These are the figures of the magnetic order that is given, and can change much with that order.", "The remaining notes are on the crystal's structure and ground state.", "r²SCAN can give a metal moments that are too large, or that the real one lacks, and can choose the wrong order."], "caution": "The crystal's structure or ground state is in some doubt; see the notes after the results.", "structure": {"origin_choice": 2, "cell": {"a": 4.296, "c": 7.986}, "sites": [["Sc", "2a", 0.75, 0.25, 0], ["Sc", "2c", 0.25, 0.25, 0.3389], ["Bi", "2c", 0.25, 0.25, 0.7158]], "relaxed_in": "r²SCAN", "starting_structure": "a calculated one from the Open Quantum Materials Database"}, "values": {"plasma_frequency_eV": 2.83, "rms_fermi_velocity_1e5_m_per_s": 3.47, "resistivity_times_mean_free_path_1e-16_ohm_m2": 22.0, "lowest_plasma_frequency_eV": 1.67, "highest_plasma_frequency_eV": 3.26, "resistivity_times_mean_free_path_along_best_axis_1e-16_ohm_m2": 16.8, "resistivity_times_mean_free_path_along_worst_axis_1e-16_ohm_m2": 58.7, "spin_polarisation_of_current_percent": 8}, "ground_state": {"method": "r²SCAN", "program": "dft", "energy_above_hull_meV_per_atom": 0, "magnetic_order": "ferromagnetic", "kind_of_order_is_decided_in_this_method": false}, "notes_on_the_results": {"notes": ["The plasma frequency is 3.26 eV in the ab plane and 1.67 along c, with a root mean square of 2.83.", "The resistivity times λ is 16.8 × 10⁻¹⁶ Ω m² in the ab plane and 58.7 along c, with a harmonic mean of 22.0.", "The mean plasma frequency is 2.08 eV for the majority spin and 1.92 eV for the minority spin, which add in squares. In these sums the two spins have 0.34 and 0.28 states per eV and atom, with root-mean-square velocities of 3.44 and 3.50 × 10⁵ m/s. With one relaxation time, the current's spin polarisation is 8%, in favour of the majority spin.", "The remaining notes are on the crystal's structure and ground state.", "The magnetic order is undecided, since the lowest states are too close to rank with confidence."]}, "run_times": {"this_property": ["r²SCAN single point with band energies (6 atoms, 576 k-points, bands at 60 k-points, spin-polarised): 26 s on 4 vCPUs (AMD EPYC).", "r²SCAN single point with band energies, 2 runs (6 atoms, 576 k-points, spin-polarised): 20 s (bands at 320 k-points) and 22 s (bands at 147 k-points) on 16 vCPUs (AMD EPYC).", "BoltzTraP2, band interpolation and Boltzmann transport, 2 runs (6 atoms): 4 s (9 bands, 60 irreducible k-points) and 4 s (10 bands, 147 irreducible k-points) on 4 vCPUs (Intel Xeon).", "Together these used 13 vCPU-minutes."]}}